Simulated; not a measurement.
{"formula": "In3GaP4", "space_group": "P-43m", "property": "elastic stiffness", "method": {"name": "r²SCAN, from the stresses under strains of about 1% with the atoms relaxed, at 0 K", "program": "dft", "known_error": "In our tests of r²SCAN on semiconductors and insulators without moments, the bulk modulus was typically 6% from the measured one (167 crystals), and the shear modulus 4%, mostly too high (57)."}, "notes": ["The constants are the independent ones, in Voigt's notation.", "The first three moduli are a polycrystal's, as Hill's means of Reuss's and Voigt's bounds, and they give the sound speeds and the Debye temperature. The hydrostatic bulk modulus is a single crystal's, in the limit of zero pressure. The minimum conductivity is Cahill's estimate of what vibrations alone would carry in the same solid fully disordered, at high temperature, and isn't the crystal's.", "An elastically stable crystal can still have unstable vibrations.", "The remaining notes are on the crystal's structure and ground state.", "The gap in r²SCAN is typically 20 to 30% too narrow, by our tests."], "structure": {"cell": {"a": 5.792}, "sites": [["In", "3c", 0, 0.5, 0.5], ["Ga", "1a", 0, 0, 0], ["P", "4e", 0.2388, 0.2388, 0.2388]], "relaxed_in": "r²SCAN", "starting_structure": "a calculated one from the Alexandria database"}, "values": {"bulk_modulus_GPa": 72.3, "shear_modulus_GPa": 38.5, "young_modulus_GPa": 98.0, "poisson_ratio": 0.27, "elastically_stable": true, "elastic_constants_GPa": {"C11": 106, "C12": 55.2, "C44": 50.5}, "density_g_per_cm3": 4.6, "hydrostatic_bulk_modulus_GPa": 72.3, "bulk_modulus_bounds_GPa": [72.3, 72.3], "shear_modulus_bounds_GPa": [36.4, 40.5], "universal_anisotropy_index": 0.57, "bulk_over_shear_modulus": 1.88, "young_moduli_along_x_y_z_GPa": [68.7, 68.7, 68.7], "linear_compressibilities_along_x_y_z_per_TPa": [4.61, 4.61, 4.61], "longitudinal_sound_speed_km_per_s": 5.18, "transverse_sound_speed_km_per_s": 2.89, "mean_sound_speed_km_per_s": 3.22, "debye_temperature_K": 331, "minimum_lattice_thermal_conductivity_W_per_m_K": 0.73}, "ground_state": {"method": "r²SCAN", "program": "dft", "energy_above_hull_meV_per_atom": 19, "magnetic_order": "none"}, "run_times": {"this_property": ["r²SCAN relaxation in a fixed cell for the elastic constants, 2 runs (8 atoms, 5×5×5 k-mesh, 5 steps): 30 to 45 s each on 4 vCPUs (Intel Xeon)."]}}